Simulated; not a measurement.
{"fragment": "CH3CC", "formula": "C3H3", "face": "Mo₅Si₃(110)", "about": "Part of a network of reactions for the thermal atomic layer deposition of Mo5Si3 on itself. The slab was cut from the crystal at rev-vdW-DF2's lattice (a = 9.661, c = 4.905 Å), and is 6.8 Å thick, with its lowest 39% of atoms held and Si outermost. In rev-vdW-DF2 it had the lowest surface energy of 18 endings of 3 low-index faces that aren't polar, each in its smallest cell, at chemical potentials midway between those of the film's equilibria with its two neighbouring solids. In rev-vdW-DF2's tests of this slab with Cl, CO and an adatom, a finer k-mesh than the energies' moved an energy of adsorption by up to 0.01 eV (0.7%), a wider cell (where the site was the same) by 0.010 eV (0.5%), and more held layers by 0.11 eV (5.8%), where the percentages are of those energies' mean size.", "method": "Plane-wave PAW DFT. rev-vdW-DF2 made the structures and vibrations, from starts that learned potentials proposed, and r²SCAN+rVV10, optB88-vdW and RPBE are single points on those structures. optB88-vdW is close kin to rev-vdW-DF2, so their agreement shows little, and RPBE has no dispersion, so it binds large fragments too weakly. A star marks what is adsorbed. Each fragment is alone in its cell on a clean face, where a film that grows is crowded and rough. Energies are electronic, with no zero-point energy unless they say so. The slab is Mo30Si24, with its lowest 21 atoms held, in a cell of 1.01 nm² by 22.5 Å, with a dipole correction. Its k-mesh is 2×2 shifted for structures and 3×3 for energies, which are extrapolated from a Gaussian smearing of 0.2 eV. Each energy had a search for lower electronic states. rev-vdW-DF2's also tested for a magnet, and the other methods have spin only where it found one. Free molecules and solids were relaxed in rev-vdW-DF2 too, in cells and meshes of their own, and each method has one cutoff for them and the slab. Atoms count as bonded within 1.22 times the sum of their covalent radii plus 0.1 Å, and hollows of different stacking aren't told apart. Wavenumbers are with the slab held still, so by the reduced mass the stretch of a bond to one of its atoms is too low, by up to about half where that atom is much the lighter.", "search": "The learned potential PET-MAD relaxed 112 starts, which were made by docking it at random sites. It then tried 64 changes to the lowest. Another learned potential relaxed 144 more starts. DFT relaxed 3 of the proposed structures.", "known_errors": ["Against 9 binding energies of H, O and small molecules on Ru, Rh and Ir, derived from measurements, the mean absolute error was 0.33 eV (29% of the mean size) in rev-vdW-DF2, 0.49 (43%) in r²SCAN+rVV10, 0.33 (29%) in optB88-vdW and 0.29 (25%) in RPBE. In rev-vdW-DF2, all of them were too strong. RPBE's error is mostly that of NH₃ and two alkanes, which it binds too weakly or not at all. In rev-vdW-DF2, 7 differences between them of over 0.2 eV (0.61 on average) were 25% off, and 100% had the right sign. So rev-vdW-DF2 missed our pass mark (0.2 eV and 25%, with differences under 50% off and 85% right in sign). Trends between faces are barely tested. No measured case had a halogen, a precursor or a large ligand, or was on Mo or a compound.", "A random 75 early fragments were searched again, about three times as hard and from another seed. In rev-vdW-DF2 that found a state over 0.1 eV lower (3% of a mean formation energy) in 6 of them, by at most 0.8 eV. The larger ones among them had had about 50 to 65 starts on PET-MAD, where later ones have 112."], "formation_energy_eV": {"reaction": "3 CH4(g) → CH3CC* + 4.5 H2(g)", "rev-vdW-DF2": 3.03, "r²SCAN+rVV10": 3.43, "optB88-vdW": 3.03, "RPBE": 3.99, "range": "0.96 eV, 28% of their mean size (0.40 eV without RPBE)", "signs": "agree"}, "in_rev-vdW-DF2": {"bonded": "C to 2 Mo and 1 Si; C to 2 Mo", "bonds_to_the_slab_Å": {"C1–Si(s)": [1.82], "C1–Mo(s)": [2.28, 2.28], "C2–Mo(s)": [2.27, 2.28]}, "own_bonds_Å": {"C1–C2": 1.32, "C2–C3": 1.48, "C3–H4": 1.1, "C3–H5": 1.1, "C3–H6": 1.1}, "bader_charge_e": -1.22, "bader_charges_e": {"C1": -1.05, "C2": -0.33, "C3": 0.06, "H4": 0.03, "H5": 0.02, "H6": 0.03}, "work_function_eV": {"clean": 4.92, "with_it": 4.52}, "d_band_centre_of_the_bonded_atoms_when_clean_eV": -0.32, "largest_move_of_a_slab_atom_Å": 0.24, "wavenumbers_cm-1": "65 139 153 206 320 328 369 504 953 957 1030 1341 1408 1422 1643 2922 2982 3012", "poses_and_their_eV_above_it_on_the_structures_mesh": [["C to 2 Mo and 1 Si; C to 2 Mo", 0.0], ["C to 2 Mo; C to 1 Mo", 0.39]], "structure_Å": "C1 0.00 0.00 0.38; C2 0.88 -0.83 0.91; C3 1.36 -1.27 2.24; H4 1.73 -0.41 2.82; H5 2.18 -2.01 2.15; H6 0.54 -1.74 2.80; Si(s) -1.02 0.95 -0.80; Mo(s) 1.87 0.09 -0.92; Mo(s) 0.05 -1.88 -0.92"}, "run_times": ["a search for a fragment's poses with the learned potential PET-MAD (60 atoms): 346 s on 16 vCPUs (Intel Xeon).", "relaxations with a learned potential, and not DFT (60 atoms): 17 s on one shared H100.", "rev-vdW-DF2 relaxation of a slab, 4 runs (54 to 60 atoms): 20 to 91 s each on 16 vCPUs (AMD EPYC, Intel Xeon).", "rev-vdW-DF2 single point on a slab, with a search for lower electronic states, 3 runs (54 to 60 atoms): 14 to 130 s each on 16 vCPUs (AMD EPYC, Intel Xeon).", "r²SCAN+rVV10 single point on a slab, with a search for lower electronic states, 2 runs (54 to 60 atoms): 71 to 105 s each on 16 vCPUs (AMD EPYC, Intel Xeon).", "optB88-vdW single point on a slab, with a search for lower electronic states, 2 runs (54 to 60 atoms): 19 to 102 s each on 16 vCPUs (AMD EPYC, Intel Xeon).", "RPBE single point on a slab, with a search for lower electronic states, 2 runs (54 to 60 atoms): 16 to 47 s each on 16 vCPUs (AMD EPYC, Intel Xeon).", "rev-vdW-DF2 force constants of an adsorbate by finite differences in the DFT code (60 atoms): 447 s on 16 vCPUs (AMD EPYC)."]}